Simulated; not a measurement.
{"material": "amorphous SiO₂/largely crystalline HfO₂ with an oxide layer of Cs, at 3.6×10¹⁴ cations/cm²", "family": "thinner and thicker dipole layers between amorphous silica and largely crystalline hafnia", "design": {"dopant": "Cs", "codopant": null, "share": 50, "cations": 4}, "added_cations_1e14_per_cm2": {"Cs": 3.63}, "method": "Learned potentials made this structure. NEP89 quenched the two films, and PET-MAD relaxed them, and then, with every mass set to 25 u, melted the middle of the stack at 5000 K, held it at 3200 K for 4.5 ps, cooled it to 1400 K in 9 ps and then to 100 K, and relaxed it. r²SCAN at 500 eV (PAW, Γ point, dipole correction) then relaxed it for up to 12 steps, towards 0.12 eV/Å. Atoms tagged 0 stayed where the potentials put them, and those tagged 2 moved as one body. The undoped stacks' and crystalline oxides' values were calculated beforehand in the DFT code, with the same PAW files. A threshold shift is the vacuum step of a blank, which is the same stack with a layer of HfO₂, less this stack's. The blank's layer has as many cations as this one. What HSE06 adds to the blank is taken from a blank with eight. No cell was tested for whether bonds still join the silica to the hafnia.", "check_against_measurements": "At this dose the method failed its check. With La, Al and Y, mean shifts from the blank were 0.165 V off, where predicting no shift gives 0.166, though the three came out in the measured order. From the stack with no layer, which wasn't the check's zero, they were 0.05 V off. The measured values were interpolated or scaled from other doses, and the other elements and quantities are unchecked at this one. No measured shift was compared for Cs.", "limits": "There is no silicon channel, gate metal or fixed charge, and the layer was put at the interface by hand. The potentials have no explicit long-range electrostatics. PET-MAD's energies favour large dipoles more than r²SCAN's do, so it probably exaggerates differences between layers. The slab's free faces can set its gap. The melt's height is fixed by an assumed volume for each oxide, which the added thickness mostly repeats.", "note": "This is one small glass. Its step scatters from glass to glass by 0.6 to 1.2 V, depending on the layer, so only the mean of many is a prediction. A state's shares are as the DFT code divides it among the atoms, and another division would give other shares.", "zero_of_the_shifts": "The blank only adds HfO₂ to HfO₂, which should shift nothing, yet its vacuum step lies 0.21 ± 0.05 V from that of the stack with no layer, for an unknown cause. So the zero of these shifts is unsure by about that much, and those from the blank were mostly more negative than the measured ones.", "threshold_shift_of_all_cells_V": {"mean": -1.535, "standard_error": 0.116, "cells": 126, "mean_from_the_stack_with_no_layer": -1.317}, "r2SCAN": {"vacuum_step_hafnia_less_silica_eV": -0.149, "slab_gap_eV": 3.596, "highest_filled_state_shares": {"O": 0.9, "Si": 0.0, "Hf": 0.06, "Cs": 0.03}, "lowest_empty_state_shares": {"O": 0.59, "Si": 0.07, "Hf": 0.14, "Cs": 0.2}, "threshold_shift_V": -1.421, "largest_force_left_eV_per_angstrom": 0.105, "dopants": {"Cs": {"effective_coordination_number": 4.63, "oxygen_bond_angstrom": 3.061, "share_of_its_oxygens_on_Si": 0.41, "share_of_its_oxygens_on_Hf": 0.59}}, "Si_O_Si_bridges": 47, "oxygens_on_one_Si": 2, "O_O_bonds": 0}, "structure_from_the_learned_potentials": {"cell_angstrom": [10.5, 10.5, 29.0], "elements": "O O O O O Si Si O O O O O O O Si O O Si O O O Si Si Si Si O O Si O O O Si O Si O O O O O O O Si O O O Si O Si O O Si Si O O Si O Si O O Si Si O O O Si O Si O O Si O Si Hf Hf Hf Hf Hf O O O O Hf O O Hf O Hf Hf Hf O O O O Hf O Hf O O O O O O O O O O O O O O O Hf Hf O Hf O Hf O O O Hf O Hf O O O O Hf O Hf O Hf Hf Hf O O O O O O O O O Hf Cs O Cs Cs O Cs", "tags": "111011110011111000011110100010110000011011011000010000010010110001100001212121212122212122111222111222212211211212212212111122111111212212212211111111", "positions_angstrom": [[2.21, 5.75, 12.554], [2.139, 7.472, 10.51], [2.444, 4.884, 10.175], [6.349, 4.383, 5.971], [7.012, 8.948, 9.555], [2.846, 6.179, 11.13], [1.599, 4.261, 12.99], [4.437, 6.557, 11.244], [3.03, 7.819, 6.324], [0.044, 4.913, 8.702], [10.338, 0.275, 10.167], [7.947, 3.221, 12.367], [8.577, 9.81, 11.898], [6.357, 5.047, 11.794], [2.5, 9.924, 12.307], [4.617, 9.996, 6.492], [5.6, 1.878, 5.978], [1.66, 4.864, 8.758], [2.139, 3.711, 7.726], [1.646, 4.116, 14.544], [7.116, 7.555, 11.669], [6.498, 3.444, 11.685], [2.449, 8.785, 9.622], [7.954, 4.515, 6.236], [6.042, 6.433, 11.041], [3.749, 8.804, 8.673], [10.024, 2.492, 7.657], [2.183, 3.877, 6.105], [6.461, 2.897, 10.165], [4.959, 3.397, 8.051], [0.807, 10.043, 12.566], [9.452, 3.095, 11.734], [3.728, 3.622, 5.675], [8.817, 10.15, 6.372], [9.662, 0.844, 5.64], [1.021, 2.878, 5.51], [1.15, 9.013, 8.67], [5.245, 2.73, 12.479], [6.377, 6.412, 9.459], [2.187, 6.271, 8.163], [0.078, 4.107, 12.297], [3.776, 2.179, 11.877], [5.723, 0.973, 8.45], [9.44, 8.354, 10.052], [2.61, 9.979, 10.674], [6.803, 7.678, 8.523], [1.872, 5.429, 5.696], [10.202, 9.527, 9.154], [5.679, 7.827, 7.354], [3.35, 0.822, 12.648], [5.149, 3.364, 6.423], [10.038, 2.383, 6.029], [9.385, 9.998, 7.873], [8.171, 4.303, 7.851], [5.798, 0.552, 6.868], [4.027, 2.063, 10.263], [9.48, 3.697, 8.599], [8.848, 3.365, 5.489], [9.857, 1.629, 12.284], [4.233, 8.568, 7.158], [8.023, 8.669, 10.836], [9.282, 3.182, 10.122], [7.244, 10.468, 6.488], [8.555, 5.945, 5.719], [9.135, 7.288, 6.438], [2.614, 3.214, 12.229], [5.258, 2.319, 9.227], [8.223, 7.359, 7.797], [0.26, 7.228, 6.616], [1.817, 6.752, 6.652], [8.934, 8.699, 5.637], [10.032, 0.13, 11.746], [0.977, 1.331, 23.074], [5.227, 4.834, 19.343], [3.572, 3.082, 21.989], [10.494, 8.324, 19.314], [8.82, 6.582, 21.966], [3.83, 3.108, 19.856], [2.455, 4.83, 21.694], [3.84, 6.566, 19.862], [7.7, 4.832, 21.682], [2.54, 3.109, 18.294], [4.942, 3.086, 23.463], [7.384, 10.076, 23.499], [6.236, 1.33, 23.086], [9.065, 10.087, 19.819], [3.572, 6.583, 21.987], [7.793, 3.078, 18.235], [8.818, 10.081, 21.965], [2.129, 3.079, 23.51], [1.36, 1.516, 17.808], [1.087, 6.56, 19.734], [3.86, 4.838, 17.849], [6.237, 4.831, 23.083], [10.187, 3.081, 23.441], [0.981, 4.829, 23.076], [3.848, 1.439, 17.844], [2.336, 10.074, 15.99], [1.394, 4.844, 17.856], [4.982, 1.338, 21.504], [4.982, 8.332, 21.503], [7.386, 6.582, 23.497], [2.127, 6.582, 23.503], [6.627, 8.36, 17.758], [7.701, 8.331, 21.678], [10.229, 1.335, 21.485], [6.643, 1.315, 17.77], [9.05, 3.082, 19.812], [10.23, 8.335, 21.486], [6.34, 6.588, 19.594], [3.068, 8.72, 13.103], [6.238, 8.329, 23.081], [7.798, 6.59, 18.227], [7.385, 3.083, 23.499], [0.981, 8.332, 23.074], [3.879, 10.083, 19.782], [3.57, 10.085, 21.986], [4.941, 10.085, 23.458], [9.079, 8.326, 17.842], [2.126, 10.082, 23.507], [2.526, 10.088, 17.831], [9.051, 6.576, 19.809], [5.176, 1.296, 19.336], [6.336, 3.081, 19.604], [10.188, 6.583, 23.44], [4.941, 6.583, 23.463], [1.086, 3.109, 19.713], [5.175, 8.372, 19.336], [6.376, 10.082, 19.628], [2.534, 6.565, 18.314], [6.62, 4.828, 17.739], [10.461, 4.833, 19.359], [8.818, 3.082, 21.966], [10.497, 1.33, 19.33], [2.454, 1.334, 21.691], [10.229, 4.83, 21.488], [9.101, 1.339, 17.834], [2.456, 8.335, 21.693], [4.98, 4.836, 21.503], [1.048, 10.071, 19.391], [10.185, 10.087, 23.44], [7.7, 1.331, 21.688], [1.339, 8.119, 17.772], [7.81, 10.082, 18.246], [0.946, 7.684, 14.757], [3.843, 8.236, 17.841], [4.985, 9.628, 15.001], [0.384, 1.54, 15.148], [9.067, 4.832, 17.866], [4.6, 4.616, 14.953]]}, "structure_after_r2SCAN": {"cell_angstrom": [10.5, 10.5, 29.0], "elements": "O O O O O Si Si O O O O O O O Si O O Si O O O Si Si Si Si O O Si O O O Si O Si O O O O O O O Si O O O Si O Si O O Si Si O O Si O Si O O Si Si O O O Si O Si O O Si O Si Hf Hf Hf Hf Hf O O O O Hf O O Hf O Hf Hf Hf O O O O Hf O Hf O O O O O O O O O O O O O O O Hf Hf O Hf O Hf O O O Hf O Hf O O O O Hf O Hf O Hf Hf Hf O O O O O O O O O Hf Cs O Cs Cs O Cs", "tags": "111011110011111000011110100010110000011011011000010000010010110001100001212121212122212122111222111222212211211212212212111122111111212212212211111111", "positions_angstrom": [[2.168, 5.746, 12.557], [2.136, 7.464, 10.514], [2.456, 4.888, 10.166], [6.349, 4.383, 5.971], [7.017, 8.962, 9.534], [2.834, 6.17, 11.146], [1.512, 4.272, 12.98], [4.426, 6.55, 11.267], [3.03, 7.819, 6.324], [0.044, 4.913, 8.702], [10.339, 0.287, 10.149], [7.895, 3.184, 12.369], [8.561, 9.85, 11.866], [6.398, 5.071, 11.766], [2.471, 9.956, 12.343], [4.617, 9.996, 6.492], [5.6, 1.878, 5.978], [1.66, 4.864, 8.758], [2.139, 3.711, 7.726], [1.514, 4.11, 14.532], [7.108, 7.582, 11.651], [6.45, 3.464, 11.694], [2.449, 8.781, 9.632], [7.954, 4.515, 6.236], [6.033, 6.453, 11.047], [3.749, 8.804, 8.673], [10.024, 2.492, 7.657], [2.183, 3.877, 6.105], [6.424, 2.891, 10.182], [4.959, 3.397, 8.051], [0.781, 10.067, 12.551], [9.4, 3.113, 11.726], [3.728, 3.622, 5.675], [8.817, 10.15, 6.372], [9.662, 0.844, 5.64], [1.021, 2.878, 5.51], [1.15, 9.013, 8.67], [5.153, 2.824, 12.473], [6.354, 6.43, 9.46], [2.187, 6.271, 8.163], [-0.007, 4.165, 12.274], [3.708, 2.229, 11.866], [5.723, 0.973, 8.45], [9.438, 8.359, 10.054], [2.623, 9.951, 10.707], [6.803, 7.678, 8.523], [1.872, 5.429, 5.696], [10.202, 9.527, 9.154], [5.679, 7.827, 7.354], [3.319, 0.863, 12.636], [5.149, 3.364, 6.423], [10.038, 2.383, 6.029], [9.385, 9.998, 7.873], [8.171, 4.303, 7.851], [5.798, 0.552, 6.868], [3.985, 2.079, 10.251], [9.48, 3.697, 8.599], [8.848, 3.365, 5.489], [9.858, 1.661, 12.263], [4.233, 8.568, 7.158], [8.017, 8.69, 10.825], [9.243, 3.187, 10.112], [7.244, 10.468, 6.488], [8.555, 5.945, 5.719], [9.135, 7.288, 6.438], [2.491, 3.21, 12.191], [5.236, 2.316, 9.233], [8.223, 7.359, 7.797], [0.26, 7.228, 6.616], [1.817, 6.752, 6.652], [8.934, 8.699, 5.637], [10.023, 0.162, 11.729], [0.323, 1.556, 23.3], [4.566, 5.059, 19.571], [2.918, 3.307, 22.215], [9.828, 8.548, 19.539], [8.166, 6.807, 22.192], [3.178, 3.329, 20.071], [1.801, 5.055, 21.919], [3.185, 6.793, 20.077], [7.046, 5.058, 21.907], [1.876, 3.328, 18.521], [4.288, 3.311, 23.688], [6.73, 10.301, 23.725], [5.582, 1.555, 23.311], [8.411, 10.316, 20.046], [2.918, 6.808, 22.212], [7.13, 3.299, 18.473], [8.164, 10.306, 22.191], [1.475, 3.304, 23.736], [0.689, 1.733, 18.022], [0.433, 6.783, 19.955], [3.193, 5.062, 18.073], [5.583, 5.056, 23.308], [9.533, 3.306, 23.667], [0.327, 5.054, 23.302], [3.188, 1.664, 18.06], [1.731, 10.294, 16.201], [0.718, 5.066, 18.065], [4.328, 1.563, 21.73], [4.328, 8.557, 21.728], [6.732, 6.807, 23.723], [1.473, 6.807, 23.728], [5.949, 8.588, 17.988], [7.047, 8.556, 21.904], [9.575, 1.56, 21.71], [5.963, 1.536, 17.994], [8.404, 3.307, 20.032], [9.576, 8.56, 21.712], [5.686, 6.81, 19.823], [3.015, 8.805, 13.232], [5.584, 8.554, 23.307], [7.132, 6.817, 18.463], [6.731, 3.308, 23.725], [0.327, 8.558, 23.299], [3.208, 10.308, 19.979], [2.916, 10.31, 22.211], [4.287, 10.31, 23.683], [8.401, 8.555, 18.08], [1.472, 10.307, 23.732], [1.854, 10.296, 18.069], [8.402, 6.799, 20.028], [4.511, 1.524, 19.559], [5.684, 3.306, 19.835], [9.534, 6.808, 23.666], [4.287, 6.808, 23.688], [0.434, 3.332, 19.932], [4.512, 8.594, 19.56], [5.713, 10.308, 19.866], [1.866, 6.787, 18.543], [5.951, 5.048, 17.962], [9.799, 5.056, 19.58], [8.164, 3.307, 22.192], [9.831, 1.557, 19.551], [1.8, 1.559, 21.917], [9.575, 5.055, 21.714], [8.426, 1.562, 18.058], [1.802, 8.56, 21.918], [4.326, 5.061, 21.729], [0.381, 10.296, 19.613], [9.531, 10.312, 23.665], [7.046, 1.556, 21.913], [0.673, 8.351, 17.993], [7.14, 10.307, 18.493], [0.804, 7.852, 14.861], [3.178, 8.456, 18.06], [4.452, 10.132, 15.387], [-0.162, 1.786, 15.316], [8.4, 5.054, 18.09], [4.258, 4.764, 15.299]]}, "run_times": ["melt and quench of 2 cells with the learned potential PET-MAD, 64 runs (150 atoms): 2,106 to 4,467 s each on 4 vCPUs (AMD EPYC, Intel Xeon).", "r²SCAN relaxation, 127 runs (150 atoms): 109 to 1,030 s each on 16 vCPUs (AMD EPYC, Intel Xeon).", "HSE06 single point, 4 runs (150 atoms): 405 to 669 s each on 16 vCPUs (AMD EPYC, Intel Xeon)."]}